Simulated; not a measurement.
{"formula": "LaAu9Sn2", "space_group": "R-3m", "property": "relaxed structure and formation energy", "method": {"name": "r²SCAN", "program": "dft", "known_error": "On alloys and other crystals with few anions or none in our tests, it missed measured formation enthalpies by 0.05 eV per atom and volumes by 1.5% on average. Its competing phases and elements may have used any of our builds. Put on one zero, their energies agreed within 0.13 meV per atom in nine of ten, but about one magnetic run in fifty ended in another state."}, "notes": ["A learned potential took the relaxation's first steps, and DFT finished it. No distortion of lower symmetry was looked for, except any that an order of spins or orbitals brings, so the crystal may be unstable against one.", "The values with spin–orbit coupling rest on a further run, with no atom moved. All the others leave it out.", "The hull is built from a list of measured and predicted phases of these elements, in the same method. Most of those were relaxed by a learned potential and then loosely by DFT, which in a few left the potential's cell as it was.", "In our tests the cohesive energies of 22 transition metals missed by 0.4 eV per atom on average, and a compound carries its elements' errors in proportion.", "The states at the Fermi level are averaged over about 0.1 eV.", "A label such as Au1 counts that element's sites, in the structure's order.", "The formation energy is relative to double hcp La, fcc Au and grey Sn.", "Our list of phases has no other structure of this formula, so none was compared.", "r²SCAN puts grey tin, the reference for Sn, about 0.1 eV per atom too far below white tin, the metal (against the real difference in Mehl et al., arXiv:2010.07168). So a metal's formation energy can be about 0.1 eV too high for each Sn atom, as our fit to measured intermetallics also finds, with a wide scatter. That changes its energy above the hull only where elemental Sn is a competing phase."], "structure": {"cell": {"a": 5.625, "c": 27.451}, "sites": [["La", "3a", 0, 0, 0], ["Au", "3b", 0, 0, 0.5], ["Au", "6c", 0, 0, 0.3334], ["Au", "18h", 0.1651, 0.8349, 0.2494], ["Sn", "6c", 0, 0, 0.1492]], "relaxed_in": "r²SCAN", "before_relaxation": {"source": "a calculated one from the Alexandria database", "space_group": "R-3m", "cell": {"a": 5.676, "c": 27.7}, "sites": [["La", "3a", 0, 0, 0], ["Au", "3b", 0, 0, 0.5], ["Au", "6c", 0, 0, 0.3333], ["Au", "18h", 0.1652, 0.8348, 0.2491], ["Sn", "6c", 0, 0, 0.1493]]}}, "values": {"formation_energy_eV_per_atom": -0.221, "energy_above_hull_meV_per_atom": 105, "cohesive_energy_eV_per_atom": 3.66, "band_gap_eV": 0.0, "states_at_fermi_level_per_eV_per_atom": 0.42, "unenhanced_sommerfeld_coefficient_mJ_per_K2_per_mol_of_atoms": 1.0, "density_g_per_cm3": 14.23, "volume_Å3_per_atom": 20.89, "magnetic_order": "none", "formation_energy_with_spin_orbit_eV_per_atom": -0.226, "band_gap_with_spin_orbit_eV": 0.0, "states_at_fermi_level_with_spin_orbit_per_eV_per_atom": 0.45, "dimensions_of_bonding": 3, "is_polar": false, "nearest_neighbours_Å": {"Au–Au": 2.79, "Au–Sn": 3.18, "La–Au": 3.25}, "neighbours": {"La": "18 Au (6 at 3.25 and 12 at 3.64 Å) and 2 Sn at 4.10 Å", "Au1": "6 Au at 2.80 Å and 6 Sn at 3.28 Å [icosahedron]", "Au2": "9 Au (3 at 2.81, 3 at 2.83 and 3 at 3.25 Å) and 3 La at 3.25 Å", "Au3": "7 Au at 2.79 to 2.84 Å, 3 Sn (1 at 3.18 and 2 at 3.33 Å) and 2 La at 3.64 Å [icosahedron]", "Sn": "12 Au (3 at 3.18, 3 at 3.28 and 6 at 3.33 Å), 3 Sn at 3.39 Å and 1 La at 4.10 Å"}, "lowest_mixture_of_other_formulas": [{"formula": "LaAu6", "space_group": "C2/c", "share_of_atoms": 0.583, "formation_energy_eV_per_atom": -0.484, "structure_is_by_analogy": true}, {"formula": "AuSn", "space_group": "P6_3/mmc", "share_of_atoms": 0.333, "formation_energy_eV_per_atom": -0.13, "structure_is_from": "the Materials Project"}, {"formula": "Au", "share_of_atoms": 0.083}], "energy_above_that_mixture_meV_per_atom": 105}, "notes_on_the_results": {"notes": ["No lower state came from starting with parallel spins."]}, "run_times": {"relaxation_and_ground_state": ["The learned potential PET-MAD, first guess at the structure, which DFT may not use (12 atoms): 11 s on 4 vCPUs (Intel Xeon).", "r²SCAN single point, 5 runs (12 atoms): from 17 s (196 k-points, spin-polarised, light settings) to 40 s (392 k-points) on 4 vCPUs (Intel Xeon), summing to 2.2 min.", "r²SCAN relaxation, 2 runs (12 atoms): 22 s (196 k-points, 7 steps) and 23 s (392 k-points, 5 steps) on 16 vCPUs (Intel Xeon).", "r²SCAN single point with band energies (12 atoms, 196 k-points, bands at 98 k-points): 21 s on 16 vCPUs (Intel Xeon).", "r²SCAN single point with density of states (12 atoms, 108 k-points, 864-point k-mesh for the density of states): 11 s on 16 vCPUs (Intel Xeon).", "r²SCAN+SOC single point with density of states (12 atoms, 108 k-points, 864-point k-mesh for the density of states): 29 s on 16 vCPUs (Intel Xeon).", "Together these used 38 vCPU-minutes."]}}